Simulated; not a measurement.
{"fragment": "C2H5", "formula": "C2H5", "covered_by": "acac*, 4 in the cell, or 2.3 a nm²", "abbreviations": {"acac": "acetylacetonate, C5H7O2"}, "face": "Mo(110)", "about": "Part of a network of reactions for the thermal atomic layer deposition of Mo on itself. The slab was cut from the crystal at rev-vdW-DF2's lattice (a = 3.149 Å), and is 6.7 Å thick, with its lowest 50% of atoms held. In rev-vdW-DF2's tests of this slab with Cl, CO and an adatom, a finer k-mesh than the energies' moved an energy of adsorption by up to 0.03 eV (1.5%), a wider cell (where the site was the same) by 0.02 eV (0.8%), and more held layers by 0.02 eV (0.9%), where the percentages are of those energies' mean size. ", "method": "Plane-wave PAW DFT in our DFT code. rev-vdW-DF2 made the structures and vibrations, from starts that learned potentials proposed, and r²SCAN+rVV10, optB88-vdW and RPBE are single points on those structures. optB88-vdW is close kin to rev-vdW-DF2, so their agreement shows little. RPBE has no dispersion, so it binds large fragments too weakly, to the slab and to each other. A star marks what is adsorbed. Energies are electronic, with no zero-point energy unless they say so. PET-MAD ran with D3 dispersion. The slab is Mo100, with its lowest 50 atoms held, in a cell of 1.75 nm² by 25 Å, with a dipole correction. Its k-mesh is 2×2 shifted for structures and 3×3 for energies, which are extrapolated from a Gaussian smearing of 0.2 eV. Each energy had a search for lower electronic states. rev-vdW-DF2's also tested for a magnet, and the other methods have spin only where it found one. In a bond or a structure the slab's atoms are marked (s) and the layer's (l), and z is from the slab's highest atom under the layer alone. Atoms count as bonded within 1.22 times the sum of their covalent radii plus 0.1 Å, and hollows of different stacking aren't told apart. Wavenumbers are with the slab held still, so by the reduced mass the stretch of a bond to one of its atoms is too low, by up to about half where that atom is much the lighter. The layer is held still too, so the stretch of a heavy atom's bond to one of its light atoms can be several times too low. The layer's copies are spectators, and whatever the equation names is added to them. Every structure has that same count, which stay whole on the slab but are arranged anew, and its energy is taken against the layer alone, as its own search arranged it, which needn't be the lowest way. What is added can squeeze the spectators into the rest of a small cell, which can cost more than on a wide face at this coverage. Only a metal atom that is added, bare or in a complex, may bond to spectators, and not if one of its ligands is their like. Any other bond to one counts as another species, and so as another step. Whether such a layer would form, or last at a process's temperature, isn't tested here.", "the_layer_alone_in_rev-vdW-DF2": {"copies_by_their_bonds": {"C to 1 Mo (×2); C to 2 Mo; O to 2 Mo (×2)": 3, "C to 2 Mo (×3); O to 2 Mo; O to 3 Mo": 1}}, "known_errors": ["Against 9 binding energies of H, O and small molecules on Ru, Rh and Ir, derived from measurements, the mean absolute error was 0.33 eV (29% of the mean size) in rev-vdW-DF2, 0.49 (43%) in r²SCAN+rVV10, 0.33 (29%) in optB88-vdW and 0.29 (25%) in RPBE. In rev-vdW-DF2, all of them were too strong. RPBE's error is mostly that of NH₃ and two alkanes, which it binds too weakly or not at all. In rev-vdW-DF2, 7 differences between them of over 0.2 eV (0.61 on average) were 25% off, and 100% had the right sign. So rev-vdW-DF2 missed our pass mark (0.2 eV and 25%, with differences under 50% off and 85% right in sign). Trends between faces are barely tested. No measured case had a halogen, a precursor or a large ligand, or was on Mo or a compound.", "That check is of clean faces. Among spectators only two values were checked, water's binding among O on Ru and CO's barrier to burning among O on Rh (with 0.44 of a layer, against the measured 0.5), and the mean absolute error was 0.18 eV (20% of the mean size) in rev-vdW-DF2, 0.33 (37%) in r²SCAN+rVV10, 0.18 (21%) in optB88-vdW and 0.27 (30%) in RPBE. These are too few for a pass.", "A lower arrangement may exist. A fragment that is no step's reactant has seldom had such a start.", "Of 161 random states and tops on covered faces, a search twice as long from another seed found one lower by over 0.1 eV for 29 (18%), by 1.12 eV at most, and only a higher one for 25. It found one for 1 of the 2 that had none.", "In 14 random cases with no spin in the narrower cells, VASP's r²SCAN+rVV10 gave the saddles' heights over their two ends within 0.008 eV of this program's on average (1.0% of their mean size), and 0.04 eV at worst."], "search": "The learned potential PET-MAD relaxed 73 starts, and then 32 changes to the lowest. Some were set aside, as a spectator broke up (15 starts); it broke up (2 starts); it bonded to a spectator (1 start). Another learned potential relaxed the lowest again. DFT relaxed 4 of the proposed structures.", "reaction": "2 CH4(g) → C2H5* + 1.5 H2(g)", "its_energy_eV": {"covered": {"rev-vdW-DF2": 0.67, "r²SCAN+rVV10": 0.55, "optB88-vdW": 0.87, "RPBE": 1.96, "range": "1.41 eV, 139% of their mean size (0.32 eV without RPBE)", "signs": "agree"}, "clean": {"rev-vdW-DF2": 0.4, "r²SCAN+rVV10": 0.38, "optB88-vdW": 0.49, "RPBE": 1.32}}, "rise_from_the_clean_face_eV": {"rev-vdW-DF2": 0.27, "r²SCAN+rVV10": 0.17, "optB88-vdW": 0.38, "RPBE": 0.63, "range": "0.46 eV, 127% of their mean size (0.21 eV without RPBE)", "signs": "agree"}, "in_rev-vdW-DF2": {"bonded": "C to 3 Mo; H to 1 Mo (×3); C to 1 Mo", "bonded_on_the_clean_face": "C to 3 Mo; H to 1 Mo (×3); C to 1 Mo", "bonds_to_the_slab_Å": {"C1–Mo(s)": [2.26, 2.44, 2.46], "H2–Mo(s)": [2.14], "H3–Mo(s)": [2.12], "C4–Mo(s)": [2.54], "H7–Mo(s)": [2.07]}, "own_bonds_Å": {"C1–H2": 1.13, "C1–H3": 1.14, "C1–C4": 1.52, "C4–H5": 1.1, "C4–H6": 1.1, "C4–H7": 1.16}, "bader_charge_e": -0.53, "bader_charges_e": {"C1": -0.43, "H2": -0.03, "H3": -0.03, "C4": -0.03, "H5": 0.02, "H6": 0.03, "H7": -0.05}, "work_function_eV": {"the_layer_alone": 3.74, "with_it": 3.52}, "wavenumbers_cm-1": "170 174 242 257 302 433 653 927 967 1017 1146 1171 1266 1308 1380 1515 2328 2534 2603 2954 3017", "to_the_nearest_spectators_Å": ["H7–H(l) 2.00", "H2–H(l) 2.04", "H6–H(l) 2.14"], "structure_Å": "C1 0.00 0.00 1.65; H2 0.04 1.10 1.91; H3 -1.06 -0.30 1.94; C4 1.00 -0.77 2.50; H5 0.52 -1.60 3.04; H6 1.54 -0.13 3.20; H7 1.84 -1.27 1.90; Mo(s) 1.23 -0.86 -0.03; Mo(s) 0.29 1.67 -0.14; Mo(s) -1.55 -0.76 -0.07; H(l) 3.25 -2.13 3.03; H(l) -0.74 2.40 3.28; H(l) 3.09 1.35 2.99"}, "notes": ["Some of the clean face's values are from a cell of another width."], "run_times": ["a search for a fragment's layers with the learned potential PET-MAD (212 atoms): 4,289 s on 16 vCPUs (AMD EPYC).", "anneals by molecular dynamics, and relaxations with a learned potential, and not DFT (156 atoms): 136 s on one shared H100.", "relaxations with a learned potential, and not DFT, 2 runs (156 to 163 atoms): 1 to 3 s each on one shared H100.", "rev-vdW-DF2 relaxation of a slab in our DFT code, 8 runs (156 to 163 atoms): 379 to 811 s each on 16 vCPUs (AMD EPYC, Intel Xeon).", "a run of our DFT code that needed more memory, 3 runs (156 to 163 atoms): 269 to 345 s each on 16 vCPUs (AMD EPYC).", "rev-vdW-DF2 single point on a slab in our DFT code, with a search for lower electronic states, 3 runs (156 to 163 atoms): 272 to 485 s each on 32 vCPUs (AMD EPYC).", "a search for a fragment's poses with the learned potential PET-MAD (107 atoms): 189 s on 16 vCPUs (AMD EPYC).", "a search for a fragment's poses among spectators with the learned potential PET-MAD (163 atoms): 676 s on 16 vCPUs (AMD EPYC).", "r²SCAN+rVV10 single point on a slab in our DFT code, with a search for lower electronic states, 2 runs (156 to 163 atoms): 342 to 420 s each on 16 vCPUs (AMD EPYC).", "optB88-vdW single point on a slab in our DFT code, with a search for lower electronic states, 2 runs (156 to 163 atoms): 114 to 179 s each on 16 vCPUs (AMD EPYC).", "RPBE single point on a slab in our DFT code, with a search for lower electronic states, 2 runs (156 to 163 atoms): 149 to 292 s each on 16 vCPUs (AMD EPYC, Intel Xeon).", "rev-vdW-DF2 single point on a slab in our DFT code, with a search for lower electronic states (156 atoms): 78 s on 16 vCPUs (AMD EPYC).", "rev-vdW-DF2 force constants of an adsorbate by finite differences in our DFT code, 2 runs (163 atoms): 976 to 1,368 s each on 16 vCPUs (AMD EPYC, Intel Xeon)."]}